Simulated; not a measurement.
{"title": "Diffusion of Zn through TaSi₂, by Si vacancies", "series": ["Guests in TaSi₂, on the Si site", "Zn in silicides, on a non-metal's site"], "method": "Plane-wave PAW DFT in our DFT code, in a neutral periodic cell of the ideal crystal, of fixed size, at 0 K, with no zero-point energy or spin–orbit coupling. The learned potential PET-OMat-S 1.0 proposed starting structures, and gives none of the values. r²SCAN relaxed them with quicker settings: a 2×2×2 k-mesh, a smearing of 0.2 eV, coarser grids, larger cores for a host's late metals, and plane waves that fade out around 390 eV. r²SCAN's energies are single points at those structures, on a 5×5×5 mesh (interpolated from a coarser one) with that cutoff at 390 eV and a search for lower electronic and magnetic states, and are extrapolated from a smearing of 0.1 eV to none. PBEsol, RPBE and optB86b-vdW gave single points on the coarse mesh, with spin only where r²SCAN has moments and with those structures stretched to each one's own lattice, and take r²SCAN's correction for the mesh. Tantalum has 13 valence electrons.", "search": "The potential found 29 forms and tried 93 paths between them. r²SCAN then made 18 relaxations, screened the saddles that could matter by single points, and made 9 climbing-image elastic bands, from bent starts. No saddle's vibrations were calculated. The search allows one vacancy, within 5.5 Å of the guest, and at most one host atom on a wrong site, so it leaves out clusters of vacancies. This is diffusion through the perfect lattice, while in a real film grain boundaries are often much faster.", "definitions": "The migration barrier is the highest saddle of the lowest path found on which the guest can travel without end, over the defect's lowest form. The pair has to travel as a whole, so the vacancy must also get round the guest, or leave it and come back. A binding energy is positive where the two attract. The activation energies are the highest saddle over the lone guest on its site, with and without the cost of making the vacancy, and hold at low temperature while few guests are paired. But where a vacancy costs less than the binding energy, most guests on these sites are paired in equilibrium, so the one with equilibrium vacancies counts from the pair, and equals the migration barrier. Clusters aren't allowed for. A guest that prefers another sort of site has to pay that difference too. A removed host atom goes to a reservoir at either of two limits. Each is where the host meets that pure element (body-centred cubic Ta; diamond-cubic Si) or, if that comes first, where the other element's vacancies cost nothing. Each method has its own limits, which are named as in r²SCAN. These are outer bounds, which ignore antisites, the host's other compounds and any that the guest would form. A relaxation volume is by how much the defect would swell the crystal at a fixed shape (which the bulk modulus also assumes), and directions are on the conventional cell's three axes.", "known_errors": "Against measurements, the main method's activation energies with equilibrium vacancies, taken at a pure element's chemical potential or midway between the two and not at these records' narrower limits, were 51% off on average (2.25 eV, and at worst 101% too high, for Mo in MoSi₂) for 10 cases in TiC, ZrC, NbC, NiAl, MoSi₂, TiSi₂, CoSi₂ and TiN, and 9 were too high. That misses our mark for the values. The other functionals erred alike. The cell's size and the search's limits explain a part. The rest, which wasn't tested, is probably that real samples are off stoichiometry, and diffuse by clusters of defects or along boundaries. So diffusion in a real film may be many decades faster. The barrier wasn't checked apart from the other terms. In tests, a final mesh 1.6 times as dense moved 9 barriers by 0.01 eV on average (0.4% of their size, and 0.03 eV at most), and 21 vacancies' formation energies by 0.03 eV on average (1.4% of their size, and 0.13 eV at most). Cells of twice the size moved 14 barriers by 0.09 eV on average (3.0% of their size, and 0.39 eV at most), and 12 vacancies' formation energies by 0.07 eV on average (2.3% of their size, and 0.29 eV at most). VASP in our DFT code's place moved 7 barriers by 0.01 eV on average (0.3% of their size, and 0.02 eV at most), and 4 vacancies' formation energies by 0.01 eV on average (0.3% of their size, and 0.02 eV at most). The search can miss a lower path or form. Of 53 routes that a test searched again, twice as hard and with other potentials, 4 ended with a saddle or a resting form over 0.1 eV lower, and 2 with one that much higher, by up to 23% of the barrier. Binding energies are less sure in proportion. The denser mesh moved 7 of them by 0.03 eV on average (9% of their size, and 0.06 eV at most), and the larger cells moved 10 by 0.04 eV (10%, and 0.14 eV at most).", "host": {"name": "TaSi₂", "structure": "CrSi₂ type", "space_group": "P6_222 (180)", "r²SCAN lattice constants, Å": [4.777, 4.777, 6.556], "r²SCAN bulk modulus, GPa": 196, "supercell": "162 sites, at least 13.11 Å from their images", "formation energy, eV per atom": {"r²SCAN": -0.46, "PBEsol": -0.58, "RPBE": -0.44, "optB86b-vdW": -0.45}, "r²SCAN mean Bader charges, e": {"Ta": 0.94, "Si": -0.47}, "r²SCAN chemical potentials, in eV from the pure elements'": {"Ta-rich": {"Ta": 0.0, "Si": -0.69}, "Si-rich": {"Ta": -1.38, "Si": 0.0}}}, "values": {"migration barrier, eV": {"r²SCAN": 0.81, "PBEsol": 0.81, "RPBE": 0.73, "optB86b-vdW": 0.73}, "vacancy's formation energy, eV": {"against pure Si": {"r²SCAN": 1.99, "PBEsol": 2.31, "RPBE": 1.81, "optB86b-vdW": 1.97}, "Ta-rich": {"r²SCAN": 1.3, "PBEsol": 1.44, "RPBE": 1.15, "optB86b-vdW": 1.29}, "Si-rich": {"r²SCAN": 1.99, "PBEsol": 2.31, "RPBE": 1.81, "optB86b-vdW": 1.97}}, "activation energy with equilibrium vacancies, eV": {"Ta-rich": {"r²SCAN": 2.18, "PBEsol": 2.31, "RPBE": 1.94, "optB86b-vdW": 2.08}, "Si-rich": {"r²SCAN": 2.87, "PBEsol": 3.18, "RPBE": 2.61, "optB86b-vdW": 2.76}}, "binding energy of the lowest pair, eV": {"r²SCAN": -0.07, "PBEsol": -0.06, "RPBE": -0.07, "optB86b-vdW": -0.07}, "activation energy at a fixed concentration of vacancies, eV": {"r²SCAN": 0.88, "PBEsol": 0.87, "RPBE": 0.8, "optB86b-vdW": 0.79}, "r²SCAN binding energy of a pair 5.41 Å apart, eV": -0.07, "the path's highest hop that moves the guest": {"in which": "the guest moves 2.47 Å", "its top over the lowest pair, eV": {"r²SCAN": 0.81, "PBEsol": 0.81, "RPBE": 0.73, "optB86b-vdW": 0.73}}, "directions": "That barrier is for travel within the (0 0 1) plane or any equivalent. A vacancy that goes further than 5.5 Å from the guest wasn't tried, and might open more directions at that barrier.", "migration barrier in all three dimensions (an upper bound), eV": {"r²SCAN": 0.91, "PBEsol": 0.89, "RPBE": 0.77, "optB86b-vdW": 0.81}, "agreement": "r²SCAN, PBEsol, RPBE and optB86b-vdW put the migration barrier from 0.73 to 0.81 eV, a spread of 10% of r²SCAN's value."}, "rates": {"about": "Each is log₁₀ of a rate in s⁻¹, as ν exp(−E/kT) with that functional's energy. ν is 2.3 THz, the frequency in a sine-shaped well of the limiting hop's r²SCAN height, length and mass. That leaves out the entropy and the number of equivalent hops, which can add two or more decades, and an error of 0.1 eV is 0.75 decades at 400 °C.", "one pair's passages over the highest saddle": {"100 °C": {"r²SCAN": 1.4, "PBEsol": 1.5, "RPBE": 2.5, "optB86b-vdW": 2.5}, "400 °C": {"r²SCAN": 6.3, "PBEsol": 6.3, "RPBE": 6.9, "optB86b-vdW": 6.9}, "800 °C": {"r²SCAN": 8.6, "PBEsol": 8.6, "RPBE": 8.9, "optB86b-vdW": 9.0}}}, "the lowest form, in r²SCAN": {"form": "The guest is on a site of Si, 0.05 Å from its centre. Empty site: Si (5.5 Å from the guest).", "guest's nearest atoms' distances, Å": {"Si": [2.53, 2.54, 2.72, 2.74, 2.74, 3.15, 3.24, 3.26, 3.27], "Ta": [2.65, 2.66, 2.79, 2.79, 2.84]}, "guest's Bader charge, e": -0.11, "guest's Bader volume, Å³": 12.5, "guest's moment, μB": 0.0, "relaxation volume, Å³": 1.3, "atoms around the guest (x y z from it, Å)": "Si -1.16 0.60 2.17; Si -0.05 -1.32 -2.16; Ta 1.22 -0.70 2.25; Ta 0.01 1.42 -2.25; Si -2.35 -1.38 0.02; Si 2.41 -1.30 0.00; Si 0.07 2.74 0.00; Ta 0.02 -2.79 0.00; Ta -2.41 1.41 0.01; Ta 2.46 1.42 0.00; Si -2.29 -0.03 -2.15; Si -1.28 -2.05 2.16; Si 2.43 -0.01 -2.17; Si 1.21 2.12 2.17"}, "the highest saddle, in r²SCAN": {"on a hop in which": "the guest moves 2.47 Å", "guest's nearest atoms' distances, Å": {"Si": [2.39, 2.39], "Ta": [2.57, 2.57, 2.6, 3.07, 3.07]}, "guest's Bader charge, e": -0.32, "guest's Bader volume, Å³": 15.3, "guest's moment, μB": 0.0, "relaxation volume, Å³": 3.9, "atoms around the guest (x y z from it, Å)": "Si 1.22 0.77 1.91; Si -1.22 -0.77 1.91; Ta 2.55 0.02 -0.29; Ta -2.55 -0.02 -0.29; Ta 0.00 0.00 -2.60; Ta -1.19 2.06 1.93; Ta 1.19 -2.07 1.93; Si 2.28 2.70 -0.30"}, "path": {"about": "Energies here are r²SCAN's with the quicker settings, over form A, which is the lowest with the final ones. These hops can be repeated without end, and each round advances the guest by 2.39 Å along [0 1 0] on average.", "forms": {"A": {"energy, eV": 0.0, "form": "The guest is on a site of Si, 0.05 Å from its centre. Empty site: Si (5.5 Å from the guest)."}, "B": {"energy, eV": 0.02, "form": "The guest is on a site of Si, 0.07 Å from its centre. Empty site: Si (4.8 Å from the guest)."}, "C": {"energy, eV": 0.03, "form": "The guest is on a site of Si, 0.05 Å from its centre. Empty site: Si (5.5 Å from the guest)."}, "D": {"energy, eV": 0.03, "form": "The guest is on a site of Si, 0.04 Å from its centre. Empty site: Si (4.8 Å from the guest)."}, "E": {"energy, eV": 0.02, "form": "The guest is on a site of Si, 0.03 Å from its centre. Empty site: Si (2.6 Å from the guest)."}, "F": {"energy, eV": 0.37, "form": "The guest is on a site of Si, 0.19 Å from its centre. Empty site: Si (2.6 Å from the guest)."}}, "hops": [{"from": "B", "to": "C", "in which": "an atom of Si moves 2.42 Å", "top, eV": 0.7}, {"from": "C", "to": "D", "in which": "an atom of Si moves 2.55 Å", "top, eV": 0.56}, {"from": "D", "to": "E", "in which": "an atom of Si moves 2.55 Å", "top, eV": 0.49}, {"from": "E", "to": "D", "in which": "an atom of Si moves 2.55 Å", "top, eV": 0.49}, {"from": "D", "to": "C", "in which": "an atom of Si moves 2.55 Å", "top, eV": 0.56}, {"from": "C", "to": "B", "in which": "an atom of Si moves 2.42 Å", "top, eV": 0.7}, {"from": "B", "to": "F", "in which": "an atom of Si moves 2.57 Å", "top, eV": 0.81}, {"from": "F", "to": "F", "in which": "the guest moves 2.47 Å", "top, eV": 0.81}, {"from": "F", "to": "B", "in which": "an atom of Si moves 2.57 Å", "top, eV": 0.81}]}, "run_times": ["r²SCAN relaxation of the perfect supercell, in our DFT code (162 atoms): 145 s on 16 vCPUs (AMD EPYC).", "r²SCAN single points at the full cutoff, on the fine mesh with a search for lower electronic states, and on the coarse mesh, in our DFT code, 11 runs (161 to 162 atoms): 326 to 902 s each on 32 vCPUs (AMD EPYC, AMD EPYC 9755).", "single points in PBEsol, RPBE, optB86b-vdW, in our DFT code, 4 runs (161 to 162 atoms): 143 to 4,637 s each on 8 vCPUs (AMD EPYC, Intel Xeon).", "relaxations of a reference crystal or molecule in each functional, in our DFT code, 8 runs (1 to 9 atoms): 5 to 43 s each on 8 vCPUs (AMD EPYC).", "a search for forms and paths with the learned potential PET-OMat-S 1.0, which only proposes structures (161 atoms): 451 s on 8 vCPUs (Intel Xeon).", "a stretch of the search for the lowest path, which is many r²SCAN relaxations and elastic bands, in our DFT code, 2 runs (161 atoms): 1,630 to 2,928 s each on 16 vCPUs (AMD EPYC, Intel Xeon).", "a search for single sites' forms with the learned potential PET-OMat-S 1.0, which only proposes structures, 2 runs (161 to 162 atoms): 42 to 224 s each on 4 vCPUs (AMD EPYC, Intel Xeon).", "r²SCAN relaxations of one site, in our DFT code, 2 runs (161 to 162 atoms): 138 to 358 s each on 8 vCPUs (AMD EPYC)."]}